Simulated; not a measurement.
{"material": "amorphous SiO₂/largely crystalline HfO₂ with an oxide layer of 50% Sm and 50% Sr", "family": "dipole layers between amorphous silica and largely crystalline hafnia", "design": {"dopant": "Sm", "codopant": "Sr", "share": 50}, "added_cations_1e14_per_cm2": {"Sm": 3.63, "Sr": 3.63}, "method": "Learned potentials made this structure. NEP89 quenched the two films, and PET-MAD relaxed them, and then, with every mass set to 25 u, melted the middle of the stack at 5000 K, held it at 3200 K for 4.5 ps, cooled it to 1400 K in 9 ps and then to 100 K, and relaxed it. r²SCAN in our DFT code at 500 eV (PAW, Γ point, dipole correction) then relaxed it for up to 12 steps, towards 0.12 eV/Å. Atoms tagged 0 stayed where the potentials put them, and those tagged 2 moved as one body. The undoped stacks' and crystalline oxides' values were calculated beforehand in our DFT code, with the same PAW files. A threshold shift is the vacuum step of a blank, which is the same stack with a layer of HfO₂, less this stack's. The learned potential is poor for open 4f shells, so it melted Y in place of Sm, and only the DFT relaxation tells the two apart. There Sm is trivalent, with its 4f electrons held in the core, so their levels are left out of the gap.", "check_against_measurements": "This method missed its check: for six elements, differences between mean shifts were 0.32 V off, where 0.25 was allowed and predicting no change gives 0.44. That supports a large change's direction, and not its size. The other quantities are unchecked. No measured shift was compared for Sm. Measured with Sr alone, in other stacks: the most negative of five caps of unknown dose (Kirsch et al., Applied Physics Letters, 2008), whose shifts were 0.25 to 0.6 V in size (Sivasubramani et al., VLSI Symposium 2007).", "limits": "There is no silicon channel, gate metal or fixed charge, and the layer was put at the interface by hand. The potentials have no explicit long-range electrostatics. PET-MAD's energies favour large dipoles more than r²SCAN's do, so it probably exaggerates differences between layers. The slab's free faces can set its gap. The melt's height is fixed by an assumed volume for each oxide, which the added thickness mostly repeats.", "note": "This is one small glass. Its step scatters from glass to glass by 0.6 to 1.2 V, depending on the layer, so only the mean of many is a prediction. A state's shares are as our DFT code divides it among the atoms, and another division would give other shares.", "caution": "Some of these results are doubtful; see the notes after them.", "zero_of_the_shifts": "The blank only adds HfO₂ to HfO₂, which should shift nothing, yet its vacuum step lies 0.26 ± 0.05 V from that of the stack with no layer, for an unknown cause. So the zero of these shifts is unsure by about that much, and those from the blank were mostly more negative than the measured ones.", "threshold_shift_of_all_cells_V": {"mean": -0.923, "standard_error": 0.067, "cells": 128, "mean_from_the_stack_with_no_layer": -0.659}, "r2SCAN": {"vacuum_step_hafnia_less_silica_eV": -0.374, "slab_gap_eV": 3.724, "highest_filled_state_shares": {"Si": 0.02, "O": 0.95, "Hf": 0.0, "Sr": 0.03, "Sm": 0.01}, "lowest_empty_state_shares": {"Si": 0.32, "O": 0.64, "Hf": 0.01, "Sr": 0.03, "Sm": 0.0}, "threshold_shift_V": -1.227, "largest_force_left_eV_per_angstrom": 0.084, "dopants": {"Sm": {"effective_coordination_number": 6.06, "oxygen_bond_angstrom": 2.345, "share_of_its_oxygens_on_Si": 0.33, "share_of_its_oxygens_on_Hf": 0.62}, "Sr": {"effective_coordination_number": 5.05, "oxygen_bond_angstrom": 2.532, "share_of_its_oxygens_on_Si": 0.59, "share_of_its_oxygens_on_Hf": 0.47}}, "Si_O_Si_bridges": 42, "oxygens_on_one_Si": 11, "O_O_bonds": 0}, "structure_from_the_learned_potentials": {"cell_angstrom": [10.5, 10.5, 29.0], "elements": "Si Si Si Si O Si O O O O O O O O Si O Si O O O O Si Si O Si O Si Si O Si O Si O O Si O O Si Si O Si O O O Si O Si O O O O O O O O Si O O O Si O O O O O O Si O O O Si O O O O Hf Hf Hf O O Hf O Hf O Hf O O Hf O O Hf Hf O O Hf Hf O O Hf Hf O O O O Hf O O Hf O Hf O O Hf O O O O O O O Hf O O O O Hf Hf O O O O O Hf Hf O O O O O O O O Hf Hf O Sr Sm O Sr O Sr O Sm O O O O O O Sm Sm Sr", "tags": "101101010100101010011001100100000010100100011100110111110010110101011110122222222111122111122121111111221112212121212212111211212211122212122222111111111111111111", "positions_angstrom": [[5.352, 2.75, 12.138], [0.029, 0.477, 6.21], [3.969, 0.22, 11.414], [1.383, 0.874, 9.803], [0.359, 4.674, 5.571], [9.097, 1.628, 10.403], [9.82, 3.483, 7.593], [4.622, 3.942, 12.854], [0.684, 6.24, 7.781], [7.986, 7.945, 12.324], [0.181, 1.954, 5.559], [3.672, 9.9, 7.862], [9.839, 7.46, 10.213], [10.15, 7.222, 5.582], [4.5, 3.98, 9.532], [7.643, 7.976, 5.66], [10.302, 6.222, 9.227], [6.54, 6.491, 7.458], [8.519, 3.264, 5.29], [6.86, 2.862, 12.757], [2.055, 6.174, 14.989], [5.299, 6.483, 8.47], [2.772, 0.63, 7.261], [1.796, 4.74, 12.582], [9.361, 7.181, 11.873], [7.267, 3.893, 7.512], [9.726, 9.904, 8.731], [2.05, 5.313, 11.128], [4.418, 3.445, 7.961], [9.18, 8.419, 6.086], [9.658, 9.838, 5.411], [4.358, 3.107, 6.391], [4.987, 6.878, 5.379], [2.139, 1.494, 8.489], [8.29, 2.209, 13.317], [1.559, 10.446, 6.419], [4.545, 6.952, 13.025], [0.732, 6.16, 6.151], [6.57, 6.749, 5.87], [5.202, 8.016, 9.128], [3.713, 6.039, 6.042], [9.44, 8.628, 7.706], [3.912, 6.239, 7.646], [5.284, 2.926, 10.494], [4.584, 9.443, 9.059], [9.334, 3.271, 13.923], [8.556, 4.02, 8.467], [9.779, 0.637, 7.655], [4.747, 1.218, 12.4], [7.998, 1.212, 14.564], [2.232, 6.563, 5.649], [0.209, 1.847, 10.263], [5.462, 5.361, 9.596], [2.524, 8.416, 13.781], [8.395, 2.94, 9.706], [2.413, 7.706, 15.294], [7.074, 5.351, 5.219], [8.817, 5.601, 8.79], [8.795, 1.456, 11.964], [9.993, 3.36, 5.982], [0.754, 5.296, 10.14], [2.521, 0.734, 10.953], [3.708, 4.437, 5.694], [0.738, 9.911, 9.408], [3.584, 1.677, 6.302], [9.114, 6.588, 15.148], [7.146, 3.866, 5.888], [3.12, 4.428, 10.196], [4.958, 0.094, 10.045], [8.707, 0.12, 9.791], [3.279, 7.765, 12.475], [5.812, 2.971, 5.657], [2.707, 10.485, 18.005], [0.707, 6.612, 23.728], [7.71, 6.612, 23.721], [4.21, 10.493, 22.25], [5.959, 2.658, 23.351], [7.709, 10.495, 22.252], [5.959, 4.128, 21.958], [9.462, 6.657, 21.765], [9.458, 2.657, 23.357], [5.856, 10.498, 18.179], [4.307, 9.436, 17.356], [0.626, 0.54, 19.766], [7.718, 4.108, 18.6], [5.961, 6.656, 21.765], [9.46, 4.129, 21.967], [5.97, 6.751, 19.652], [6.202, 5.982, 14.862], [4.257, 5.541, 20.131], [7.586, 6.11, 16.223], [7.71, 5.243, 22.248], [7.705, 3.805, 23.778], [0.7, 5.614, 20.067], [0.71, 5.245, 22.253], [9.217, 1.473, 19.615], [7.623, 5.432, 20.181], [1.985, 3.004, 18.552], [0.705, 4.501, 18.008], [2.621, 1.38, 19.621], [6.099, 2.873, 18.149], [6.24, 5.617, 18.022], [2.456, 1.409, 21.768], [2.458, 9.381, 21.967], [0.774, 9.742, 17.694], [3.856, 7.83, 16.05], [4.21, 2.62, 19.78], [0.707, 10.495, 22.254], [5.961, 1.406, 21.768], [7.664, 9.471, 18.189], [2.456, 6.66, 21.77], [0.168, 0.457, 16.336], [4.209, 5.244, 22.249], [7.915, 4.06, 16.532], [4.211, 6.61, 23.723], [7.711, 0.096, 20.136], [9.458, 9.38, 21.962], [4.21, 3.803, 23.776], [4.214, 0.184, 20.21], [5.96, 9.378, 21.961], [5.898, 1.486, 19.662], [8.516, 0.822, 17.821], [7.647, 2.669, 20.074], [0.709, 1.363, 23.728], [2.412, 5.683, 18.019], [9.67, 7.123, 19.56], [2.459, 2.657, 23.354], [9.556, 8.74, 18.133], [7.708, 9.054, 23.778], [0.706, 9.055, 23.779], [7.617, 7.953, 19.58], [7.078, 8.229, 16.682], [2.575, 6.826, 19.616], [2.458, 7.908, 23.355], [4.21, 9.052, 23.777], [0.71, 3.806, 23.781], [9.346, 5.812, 18.119], [7.71, 1.363, 23.727], [1.077, 8.119, 19.351], [4.208, 1.361, 23.722], [2.459, 4.13, 21.964], [9.459, 1.408, 21.771], [5.96, 7.906, 23.351], [9.458, 7.907, 23.351], [0.412, 4.063, 16.141], [9.755, 8.894, 14.579], [4.138, 4.137, 18.168], [3.893, 9.16, 11.775], [5.828, 8.543, 14.448], [9.113, 5.577, 12.099], [6.766, 5.716, 12.45], [2.591, 6.901, 11.272], [0.053, 5.282, 13.95], [1.306, 8.488, 16.187], [4.836, 10.32, 15.729], [9.661, 3.143, 18.507], [0.088, 7.523, 12.872], [4.33, 7.894, 18.966], [4.247, 3.729, 16.077], [9.509, 2.356, 16.096], [4.002, 5.146, 14.546], [5.906, 1.977, 15.879]]}, "structure_after_r2SCAN": {"cell_angstrom": [10.5, 10.5, 29.0], "elements": "Si Si Si Si O Si O O O O O O O O Si O Si O O O O Si Si O Si O Si Si O Si O Si O O Si O O Si Si O Si O O O Si O Si O O O O O O O O Si O O O Si O O O O O O Si O O O Si O O O O Hf Hf Hf O O Hf O Hf O Hf O O Hf O O Hf Hf O O Hf Hf O O Hf Hf O O O O Hf O O Hf O Hf O O Hf O O O O O O O Hf O O O O Hf Hf O O O O O Hf Hf O O O O O O O O Hf Hf O Sr Sm O Sr O Sr O Sm O O O O O O Sm Sm Sr", "tags": "101101010100101010011001100100000010100100011100110111110010110101011110122222222111122111122121111111221112212121212212111211212211122212122222111111111111111111", "positions_angstrom": [[5.334, 2.751, 11.996], [0.029, 0.477, 6.21], [3.967, 0.444, 11.088], [1.33, 0.953, 9.782], [0.359, 4.674, 5.571], [9.022, 1.605, 10.312], [9.82, 3.483, 7.593], [4.61, 4.02, 12.546], [0.684, 6.24, 7.781], [7.91, 8.137, 12.1], [0.181, 1.954, 5.559], [3.672, 9.9, 7.862], [9.861, 7.56, 10.07], [10.15, 7.222, 5.582], [4.492, 3.971, 9.486], [7.643, 7.976, 5.66], [10.284, 6.238, 9.192], [6.54, 6.491, 7.458], [8.519, 3.264, 5.29], [6.802, 2.853, 12.664], [1.918, 6.484, 14.561], [5.299, 6.483, 8.47], [2.772, 0.63, 7.261], [1.895, 4.849, 12.459], [9.299, 7.383, 11.705], [7.267, 3.893, 7.512], [9.726, 9.904, 8.731], [2.027, 5.292, 10.951], [4.418, 3.445, 7.961], [9.18, 8.419, 6.086], [9.658, 9.838, 5.411], [4.358, 3.107, 6.391], [4.987, 6.878, 5.379], [2.139, 1.494, 8.489], [8.236, 2.187, 13.146], [1.559, 10.446, 6.419], [4.635, 7.227, 12.369], [0.732, 6.16, 6.151], [6.57, 6.749, 5.87], [5.188, 8.009, 9.089], [3.713, 6.039, 6.042], [9.44, 8.628, 7.706], [3.912, 6.239, 7.646], [5.283, 2.861, 10.362], [4.406, 9.382, 9.218], [9.286, 3.29, 13.62], [8.556, 4.02, 8.467], [9.779, 0.637, 7.655], [4.735, 1.201, 12.276], [7.962, 1.178, 14.375], [2.232, 6.563, 5.649], [0.122, 1.895, 10.207], [5.455, 5.341, 9.59], [2.63, 8.64, 13.213], [8.329, 2.95, 9.69], [2.415, 7.978, 14.777], [7.074, 5.351, 5.219], [8.817, 5.601, 8.79], [8.691, 1.352, 11.847], [9.993, 3.36, 5.982], [0.653, 5.226, 10.097], [2.472, 0.985, 10.946], [3.708, 4.437, 5.694], [0.72, 9.964, 9.447], [3.584, 1.677, 6.302], [8.971, 6.82, 14.887], [7.146, 3.866, 5.888], [3.065, 4.376, 10.057], [5.003, 0.272, 9.819], [8.643, 0.104, 9.714], [3.257, 7.865, 11.919], [5.812, 2.971, 5.657], [2.667, 10.61, 17.594], [0.594, 6.717, 23.309], [7.597, 6.716, 23.302], [4.097, 10.598, 21.831], [5.846, 2.762, 22.932], [7.596, 10.6, 21.833], [5.846, 4.233, 21.539], [9.348, 6.761, 21.346], [9.345, 2.762, 22.938], [5.759, 10.609, 17.737], [4.249, 9.549, 16.86], [0.526, 0.631, 19.312], [7.61, 4.229, 18.208], [5.848, 6.76, 21.346], [9.347, 4.233, 21.548], [5.859, 6.894, 19.251], [6.102, 6.145, 14.424], [4.145, 5.701, 19.725], [7.407, 6.257, 15.857], [7.597, 5.347, 21.829], [7.592, 3.91, 23.359], [0.592, 5.747, 19.662], [0.597, 5.349, 21.834], [9.109, 1.598, 19.234], [7.484, 5.553, 19.765], [1.854, 3.128, 18.206], [0.61, 4.659, 17.713], [2.535, 1.47, 19.218], [6.015, 2.967, 17.739], [6.122, 5.757, 17.618], [2.343, 1.513, 21.349], [2.345, 9.486, 21.548], [0.728, 9.862, 17.352], [3.883, 7.942, 15.488], [4.113, 2.711, 19.392], [0.594, 10.6, 21.835], [5.848, 1.51, 21.349], [7.578, 9.596, 17.792], [2.342, 6.764, 21.351], [0.112, 0.53, 15.969], [4.096, 5.348, 21.83], [7.79, 4.225, 16.134], [4.098, 6.714, 23.304], [7.604, 0.205, 19.715], [9.345, 9.484, 21.543], [4.097, 3.907, 23.357], [4.122, 0.278, 19.796], [5.847, 9.482, 21.542], [5.798, 1.58, 19.249], [8.442, 0.937, 17.446], [7.536, 2.783, 19.672], [0.596, 1.467, 23.31], [2.286, 5.862, 17.614], [9.551, 7.253, 19.148], [2.346, 2.762, 22.935], [9.462, 8.826, 17.636], [7.595, 9.158, 23.359], [0.593, 9.16, 23.36], [7.526, 8.078, 19.166], [6.873, 8.381, 16.312], [2.494, 6.99, 19.209], [2.345, 8.012, 22.936], [4.097, 9.157, 23.358], [0.596, 3.91, 23.362], [9.228, 5.923, 17.753], [7.596, 1.467, 23.308], [0.96, 8.251, 18.948], [4.095, 1.465, 23.304], [2.346, 4.234, 21.546], [9.346, 1.513, 21.352], [5.847, 8.01, 22.932], [9.345, 8.011, 22.932], [0.373, 4.267, 15.825], [9.605, 9.135, 14.38], [4.026, 4.258, 17.772], [3.63, 9.235, 10.84], [5.878, 8.714, 13.968], [9.044, 5.78, 11.892], [6.697, 5.794, 12.08], [2.494, 6.898, 10.88], [-0.037, 5.441, 13.764], [1.409, 8.791, 15.736], [4.747, 10.46, 15.253], [9.561, 3.277, 18.155], [0.016, 7.768, 12.683], [4.222, 8.014, 18.51], [4.11, 3.776, 15.638], [9.49, 2.45, 15.826], [3.854, 5.311, 14.191], [5.811, 2.094, 15.494]]}, "notes_on_the_results": {"known_limit": "Where our DFT code holds a lanthanide's 4f shell in the core, it uses pslibrary's PAW files with an added f projector. That projector was set by agreement with VASP, so a repeat in VASP isn't wholly independent. "}, "run_times": ["melt and quench of 2 cells with the learned potential PET-MAD, 64 runs (162 atoms): 2,085 to 5,682 s each on 4 vCPUs (AMD EPYC, Intel Xeon).", "r²SCAN relaxation in our DFT code, 128 runs (162 atoms): 158 to 825 s each on 16 vCPUs (AMD EPYC, Intel Xeon).", "HSE06 single point in our DFT code, 4 runs (162 atoms): 717 to 1,024 s each on 16 vCPUs (Intel Xeon)."]}